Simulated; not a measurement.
{"material": "amorphous SiO₂/largely crystalline HfO₂ with an oxide layer of 50% Al and 50% Ge", "family": "dipole layers between amorphous silica and largely crystalline hafnia", "design": {"dopant": "Ge", "codopant": "Al", "share": 50}, "added_cations_1e14_per_cm2": {"Al": 3.63, "Ge": 3.63}, "method": "Learned potentials made this structure. NEP89 quenched the two films, and PET-MAD relaxed them, and then, with every mass set to 25 u, melted the middle of the stack at 5000 K, held it at 3200 K for 4.5 ps, cooled it to 1400 K in 9 ps and then to 100 K, and relaxed it. r²SCAN at 500 eV (PAW, Γ point, dipole correction) then relaxed it for up to 12 steps, towards 0.12 eV/Å. Atoms tagged 0 stayed where the potentials put them, and those tagged 2 moved as one body. The undoped stacks' and crystalline oxides' values were calculated beforehand in the DFT code, with the same PAW files. A threshold shift is the vacuum step of a blank, which is the same stack with a layer of HfO₂, less this stack's.", "check_against_measurements": "This method missed its check: for six elements, differences between mean shifts were 0.32 V off, where 0.25 was allowed and predicting no change gives 0.44. That supports a large change's direction, and not its size. The other quantities are unchecked. Measured with Al alone, in other stacks: +40 mV for each 10¹⁴/cm² (Suarez-Segovia et al., IEEE Electron Device Letters), and +0.12 V for 0.56 nm of its oxide (Zheng et al., IEEE Transactions on Electron Devices, 2022). No measured shift was compared for Ge.", "limits": "There is no silicon channel, gate metal or fixed charge, and the layer was put at the interface by hand. The potentials have no explicit long-range electrostatics. PET-MAD's energies favour large dipoles more than r²SCAN's do, so it probably exaggerates differences between layers. The slab's free faces can set its gap. The melt's height is fixed by an assumed volume for each oxide, which the added thickness mostly repeats.", "note": "This is one small glass. Its step scatters from glass to glass by 0.6 to 1.2 V, depending on the layer, so only the mean of many is a prediction. A state's shares are as the DFT code divides it among the atoms, and another division would give other shares.", "zero_of_the_shifts": "The blank only adds HfO₂ to HfO₂, which should shift nothing, yet its vacuum step lies 0.26 ± 0.05 V from that of the stack with no layer, for an unknown cause. So the zero of these shifts is unsure by about that much, and those from the blank were mostly more negative than the measured ones.", "threshold_shift_of_all_cells_V": {"mean": 0.237, "standard_error": 0.084, "cells": 124, "mean_from_the_stack_with_no_layer": 0.502}, "r2SCAN": {"vacuum_step_hafnia_less_silica_eV": -1.877, "slab_gap_eV": 4.089, "highest_filled_state_shares": {"O": 0.94, "Si": 0.0, "Hf": 0.03, "Ge": 0.02, "Al": 0.01}, "lowest_empty_state_shares": {"O": 0.39, "Si": 0.0, "Hf": 0.61, "Ge": 0.0, "Al": 0.0}, "threshold_shift_V": 1.33, "largest_force_left_eV_per_angstrom": 0.088, "dopants": {"Al": {"effective_coordination_number": 4.05, "oxygen_bond_angstrom": 1.788, "share_of_its_oxygens_on_Si": 0.29, "share_of_its_oxygens_on_Hf": 0.59}, "Ge": {"effective_coordination_number": 3.96, "oxygen_bond_angstrom": 1.744, "share_of_its_oxygens_on_Si": 0.47, "share_of_its_oxygens_on_Hf": 0.33}}, "Si_O_Si_bridges": 42, "oxygens_on_one_Si": 12, "O_O_bonds": 0}, "structure_from_the_learned_potentials": {"cell_angstrom": [10.5, 10.5, 29.0], "elements": "O O Si Si O O O O O Si O O O Si Si Si O O Si O Si O O Si O Si O Si O O O O O O O Si Si O Si O Si Si Si O O O Si Si O Si O O O O Si O O Si O O O O O O Si O O O O O Si O Hf O O O O Hf Hf Hf O O O O O Hf O Hf O Hf O O O O Hf Hf O O Hf O O O Hf Hf Hf O O O O Hf O O Hf O O Hf Hf O O O O O O O O Hf O Hf O O O O Hf O O O Hf Hf O Hf O O Hf O O Ge Al O O Ge Al O Al O O Al O O O Ge O O O Ge O O", "tags": "0101110001010011111010110011101101100000001000010100000110111011010100112212122211112121211122221212111212221122211211221221111211121221222112121111111111111111111111", "positions_angstrom": [[4.548, 9.423, 6.369], [9.864, 3.817, 9.247], [1.286, 8.733, 8.978], [0.394, 3.622, 10.467], [1.302, 8.673, 13.153], [3.012, 1.256, 10.632], [8.358, 1.677, 8.539], [8.595, 7.397, 7.832], [8.01, 4.345, 7.644], [4.781, 5.987, 10.356], [7.079, 8.586, 5.879], [10.419, 2.337, 11.321], [4.397, 6.359, 8.756], [4.321, 5.8, 7.259], [5.668, 8.597, 12.098], [0.917, 9.754, 12.0], [8.801, 8.838, 9.935], [7.89, 3.272, 11.145], [9.595, 5.861, 11.728], [0.946, 1.65, 8.521], [9.328, 7.407, 9.279], [2.76, 8.645, 8.29], [5.882, 1.275, 9.688], [6.072, 0.992, 11.22], [8.089, 6.135, 5.653], [7.242, 4.876, 6.3], [7.319, 8.627, 12.127], [2.406, 2.052, 9.341], [5.29, 10.158, 11.647], [6.336, 0.711, 5.397], [5.217, 7.431, 11.059], [3.755, 5.295, 11.427], [6.229, 2.314, 7.436], [9.805, 10.04, 11.986], [2.356, 3.311, 12.506], [0.662, 1.818, 6.91], [0.393, 9.435, 6.303], [3.767, 2.085, 8.371], [6.037, 2.273, 5.839], [2.039, 2.406, 6.334], [8.977, 3.139, 8.108], [6.831, 1.205, 8.437], [0.025, 7.861, 13.768], [0.237, 0.528, 6.004], [6.647, 10.227, 7.816], [4.456, 2.57, 5.698], [3.451, 2.866, 6.954], [8.44, 9.504, 11.352], [1.895, 8.942, 5.861], [3.252, 4.648, 12.855], [9.952, 2.892, 6.825], [6.951, 3.549, 5.327], [3.434, 4.455, 7.236], [9.718, 8.455, 5.71], [8.378, 7.651, 6.245], [5.654, 2.403, 11.918], [1.91, 3.498, 9.866], [3.227, 8.516, 6.716], [9.963, 7.293, 12.335], [0.376, 4.985, 11.328], [9.386, 8.816, 14.34], [3.613, 6.975, 6.389], [6.33, 4.816, 12.799], [5.909, 4.791, 10.275], [6.135, 9.835, 6.319], [8.821, 6.262, 10.326], [0.512, 7.299, 9.154], [0.349, 6.747, 14.894], [0.296, 9.447, 7.916], [5.799, 5.492, 6.693], [6.455, 3.853, 11.502], [1.387, 9.403, 10.47], [1.458, 0.149, 22.143], [5.293, 8.903, 21.664], [8.51, 8.155, 16.848], [0.09, 0.153, 23.616], [9.229, 10.103, 18.609], [9.296, 1.898, 23.243], [1.458, 7.149, 22.142], [9.296, 8.897, 23.246], [3.522, 5.002, 18.464], [4.204, 4.07, 14.043], [4.038, 10.403, 19.15], [1.684, 9.028, 18.081], [5.338, 7.152, 23.622], [7.772, 6.994, 18.258], [8.15, 0.148, 23.672], [5.19, 5.475, 19.42], [2.57, 1.899, 21.859], [10.436, 5.514, 19.546], [3.514, 2.299, 18.816], [1.79, 4.292, 15.808], [0.091, 7.152, 23.616], [8.15, 3.649, 23.67], [4.043, 8.898, 23.247], [6.707, 7.149, 22.148], [3.274, 2.24, 16.371], [0.043, 5.405, 21.659], [2.759, 0.581, 17.719], [7.818, 1.899, 21.86], [1.076, 5.535, 17.952], [6.379, 5.511, 17.883], [7.797, 3.265, 18.163], [1.458, 3.649, 22.142], [5.299, 8.92, 19.609], [8.15, 7.148, 23.673], [5.339, 0.151, 23.621], [7.819, 5.4, 21.859], [3.866, 10.096, 16.297], [5.218, 1.686, 19.575], [7.821, 8.898, 21.86], [5.339, 3.651, 23.622], [4.042, 5.398, 23.248], [1.292, 7.143, 19.991], [1.108, 1.868, 17.95], [4.043, 1.898, 23.249], [5.044, 10.218, 14.807], [6.533, 7.096, 20.022], [0.044, 8.903, 21.66], [5.292, 5.404, 21.665], [6.47, 1.559, 18.032], [0.09, 3.65, 23.614], [2.898, 3.65, 23.67], [6.502, 8.84, 18.074], [1.446, 0.595, 12.684], [7.696, 10.378, 17.456], [6.284, 3.585, 19.805], [6.708, 0.148, 22.149], [6.449, 0.093, 20.127], [1.023, 3.656, 19.917], [3.826, 1.204, 13.711], [2.898, 0.149, 23.671], [2.457, 7.051, 18.118], [0.043, 1.904, 21.657], [2.572, 8.899, 21.856], [1.042, 0.312, 20.051], [9.294, 5.399, 23.244], [6.707, 3.649, 22.148], [5.292, 1.904, 21.664], [2.205, 3.628, 17.666], [8.404, 1.862, 13.611], [2.897, 7.149, 23.669], [0.165, 9.04, 19.462], [2.57, 5.399, 21.858], [6.943, 9.794, 15.496], [1.871, 5.895, 15.157], [4.179, 2.574, 14.893], [8.915, 5.078, 12.981], [7.52, 4.059, 15.313], [2.747, 1.636, 12.342], [0.284, 1.964, 19.635], [7.255, 6.813, 14.691], [7.988, 8.314, 15.189], [5.056, 8.625, 13.59], [8.336, 1.826, 16.524], [8.844, 2.039, 11.944], [2.396, 5.852, 13.492], [7.72, 0.568, 11.329], [2.824, 6.921, 16.204], [7.557, 2.303, 15.016], [8.803, 5.063, 18.426], [9.346, 7.348, 19.468], [4.099, 7.334, 19.244], [7.503, 5.274, 14.009], [5.834, 1.763, 15.056], [9.107, 2.452, 19.221]]}, "structure_after_r2SCAN": {"cell_angstrom": [10.5, 10.5, 29.0], "elements": "O O Si Si O O O O O Si O O O Si Si Si O O Si O Si O O Si O Si O Si O O O O O O O Si Si O Si O Si Si Si O O O Si Si O Si O O O O Si O O Si O O O O O O Si O O O O O Si O Hf O O O O Hf Hf Hf O O O O O Hf O Hf O Hf O O O O Hf Hf O O Hf O O O Hf Hf Hf O O O O Hf O O Hf O O Hf Hf O O O O O O O O Hf O Hf O O O O Hf O O O Hf Hf O Hf O O Hf O O Ge Al O O Ge Al O Al O O Al O O O Ge O O O Ge O O", "tags": "0101110001010011111010110011101101100000001000010100000110111011010100112212122211112121211122221212111212221122211211221221111211121221222112121111111111111111111111", "positions_angstrom": [[4.548, 9.423, 6.369], [9.879, 3.835, 9.223], [1.286, 8.733, 8.978], [0.421, 3.655, 10.431], [1.311, 8.692, 13.101], [2.999, 1.266, 10.62], [8.358, 1.677, 8.539], [8.595, 7.397, 7.832], [8.01, 4.345, 7.644], [4.82, 5.996, 10.324], [7.079, 8.586, 5.879], [10.463, 2.367, 11.288], [4.397, 6.359, 8.756], [4.321, 5.8, 7.259], [5.696, 8.6, 12.074], [0.927, 9.794, 11.972], [8.815, 8.843, 9.917], [7.925, 3.273, 11.087], [9.62, 5.876, 11.693], [0.946, 1.65, 8.521], [9.332, 7.408, 9.27], [2.76, 8.645, 8.29], [5.868, 1.268, 9.676], [6.087, 1.012, 11.206], [8.089, 6.135, 5.653], [7.242, 4.876, 6.3], [7.346, 8.658, 12.117], [2.404, 2.062, 9.324], [5.317, 10.178, 11.662], [6.336, 0.711, 5.397], [5.264, 7.444, 11.02], [3.789, 5.307, 11.377], [6.229, 2.314, 7.436], [9.818, 10.1, 11.936], [2.365, 3.352, 12.479], [0.662, 1.818, 6.91], [0.393, 9.435, 6.303], [3.767, 2.085, 8.371], [6.037, 2.273, 5.839], [2.039, 2.406, 6.334], [8.977, 3.139, 8.108], [6.831, 1.205, 8.437], [0.03, 7.894, 13.714], [0.237, 0.528, 6.004], [6.647, 10.227, 7.816], [4.456, 2.57, 5.698], [3.451, 2.866, 6.954], [8.456, 9.527, 11.321], [1.895, 8.942, 5.861], [3.281, 4.682, 12.802], [9.952, 2.892, 6.825], [6.951, 3.549, 5.327], [3.434, 4.455, 7.236], [9.718, 8.455, 5.71], [8.378, 7.651, 6.245], [5.69, 2.434, 11.888], [1.933, 3.521, 9.828], [3.227, 8.516, 6.716], [9.956, 7.322, 12.29], [0.413, 5.024, 11.284], [9.41, 8.875, 14.272], [3.613, 6.975, 6.389], [6.379, 4.859, 12.72], [5.941, 4.798, 10.221], [6.135, 9.835, 6.319], [8.82, 6.259, 10.307], [0.512, 7.299, 9.154], [0.35, 6.772, 14.83], [0.296, 9.447, 7.916], [5.799, 5.492, 6.693], [6.499, 3.868, 11.444], [1.397, 9.43, 10.45], [1.469, 0.211, 22.002], [5.304, 8.965, 21.523], [8.55, 8.193, 16.73], [0.1, 0.214, 23.475], [9.264, 10.161, 18.461], [9.306, 1.96, 23.102], [1.468, 7.211, 22.001], [9.306, 8.959, 23.105], [3.552, 5.053, 18.332], [4.253, 4.115, 13.972], [4.069, 10.454, 19.011], [1.708, 9.071, 17.957], [5.349, 7.214, 23.481], [7.802, 7.046, 18.13], [8.161, 0.21, 23.53], [5.214, 5.535, 19.281], [2.581, 1.961, 21.718], [10.463, 5.568, 19.405], [3.511, 2.337, 18.713], [1.815, 4.33, 15.687], [0.101, 7.213, 23.476], [8.16, 3.711, 23.529], [4.053, 8.959, 23.106], [6.717, 7.211, 22.007], [3.305, 2.291, 16.273], [0.053, 5.466, 21.518], [2.76, 0.622, 17.607], [7.829, 1.961, 21.719], [1.103, 5.586, 17.819], [6.409, 5.553, 17.758], [7.804, 3.342, 18.027], [1.468, 3.711, 22.001], [5.326, 8.978, 19.469], [8.16, 7.21, 23.532], [5.349, 0.212, 23.48], [7.83, 5.462, 21.718], [3.895, 10.144, 16.198], [5.232, 1.744, 19.439], [7.831, 8.96, 21.719], [5.349, 3.712, 23.481], [4.053, 5.46, 23.107], [1.317, 7.196, 19.853], [1.115, 1.924, 17.816], [4.054, 1.959, 23.108], [5.057, 10.253, 14.706], [6.558, 7.155, 19.886], [0.054, 8.965, 21.518], [5.303, 5.465, 21.524], [6.476, 1.632, 17.894], [0.1, 3.712, 23.474], [2.908, 3.712, 23.529], [6.538, 8.895, 17.946], [1.451, 0.622, 12.689], [7.716, 10.451, 17.336], [6.306, 3.642, 19.679], [6.718, 0.21, 22.008], [6.474, 0.154, 19.981], [1.035, 3.709, 19.786], [3.847, 1.244, 13.643], [2.909, 0.21, 23.53], [2.486, 7.094, 17.995], [0.053, 1.966, 21.516], [2.582, 8.961, 21.715], [1.063, 0.373, 19.907], [9.305, 5.46, 23.103], [6.717, 3.711, 22.007], [5.302, 1.966, 21.523], [2.235, 3.668, 17.541], [8.436, 1.868, 13.542], [2.908, 7.21, 23.528], [0.184, 9.096, 19.318], [2.581, 5.461, 21.717], [6.966, 9.846, 15.396], [1.882, 5.937, 15.06], [4.225, 2.616, 14.808], [8.965, 5.079, 12.949], [7.534, 4.098, 15.241], [2.73, 1.676, 12.314], [0.29, 2.021, 19.495], [7.281, 6.859, 14.598], [7.998, 8.367, 15.089], [5.072, 8.608, 13.559], [8.376, 1.877, 16.423], [8.883, 2.041, 11.88], [2.425, 5.899, 13.408], [7.731, 0.583, 11.28], [2.848, 6.969, 16.086], [7.584, 2.347, 14.924], [8.837, 5.125, 18.292], [9.374, 7.402, 19.338], [4.137, 7.388, 19.098], [7.538, 5.314, 13.938], [5.872, 1.802, 14.958], [9.117, 2.52, 19.073]]}, "run_times": ["melt and quench of 2 cells with the learned potential PET-MAD, 64 runs (166 atoms): 2,075 to 5,449 s each on 4 vCPUs (AMD EPYC, Intel Xeon).", "r²SCAN relaxation, 128 runs (166 atoms): 101 to 726 s each on 16 vCPUs (AMD EPYC, Intel Xeon).", "HSE06 single point, 4 runs (166 atoms): 355 to 490 s each on 16 vCPUs (AMD EPYC)."]}